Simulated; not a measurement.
{"formula": "RbGdTe2", "space_group": "R-3m", "property": "magnetic ground state among collinear orders", "method": {"name": "r²SCAN+rVV10", "program": "dft", "known_error": "On compounds whose moments are Gd's in our tests, it told rightly whether a magnet has a net moment or is an antiferromagnet in 74 of 88, and gave a net moment to 14 of the 68 antiferromagnets. Its competing phases and elements may have used any of our builds. Put on one zero, their energies agreed within 0.13 meV per atom in nine of ten, but about one magnetic run in fifty ended in another state."}, "notes": ["The moments are spins alone, and a site's is that within a sphere whose radius is about 0.4 of its atom's shortest bond.", "The values with spin–orbit coupling rest on a further run, with no atom moved and the spins started along c. All the others leave it out.", "The gap in r²SCAN+rVV10 is typically 20 to 30% too narrow, by our tests.", "With spin–orbit coupling a gap in r²SCAN+rVV10 is usually too narrow, so it needn't be nearer the real one than the gap without.", "The nearest spins form triangles, whose three spins can't all be opposed. So a non-collinear order, which this search leaves out, may be lower."], "caution": "Some of these results are doubtful; see the notes after them.", "values": {"magnetic_order": "antiferromagnetic", "kind_of_order_is_decided_in_this_method": true, "net_moment_μB_per_formula_unit": 0.0, "site_moments_μB": {"Gd": [7.03, -7.03]}, "with_spin_orbit": {"sizes_of_spin_moments_μB": {"Gd": 7.0}}, "without_it_on_the_same_k_points": {"sizes_of_spin_moments_μB": {"Gd": 7.03}}, "list_of_orders": [{"order": "the ground state's order (spins opposed in 2/3 of the Gd–Gd pairs at 4.53 Å and 1/3 at 8.83 Å)", "energy_meV_per_magnetic_atom": -1.2}, {"order": "spins opposed in 2/3 of the Gd–Gd pairs at 4.53 Å and 2/3 at 8.83 Å", "energy_meV_per_magnetic_atom": -1.2}, {"order": "spins opposed in none of the Gd–Gd pairs at 4.53 Å and all at 8.83 Å", "energy_meV_per_magnetic_atom": -0.1}, {"order": "parallel spins", "energy_meV_per_magnetic_atom": 0}]}, "structure": {"cell": {"a": 4.526, "c": 25.294}, "sites": [["Rb", "3a", 0, 0, 0], ["Gd", "3b", 0, 0, 0.5], ["Te", "6c", 0, 0, 0.2345]], "relaxed_in": "r²SCAN+rVV10", "starting_structure": "a calculated one from the Alexandria database"}, "ground_state": {"method": "r²SCAN+rVV10", "program": "dft", "energy_above_hull_meV_per_atom": 0}, "notes_on_the_results": {"notes": ["By their coarse meshes of k-points, the list's energies can be several meV off.", "Spins are opposed in 2/3 of the Gd–Gd pairs at 4.53 Å. The spins form alternating (101) layers, 3.9 Å apart.", "This is the lowest state found from four collinear starts. The list's distances and energies, per Gd, are from rougher runs with fewer k-points, on the structure relaxed from parallel spins. With the two compared states relaxed and with the full k-points, this state lies 1.2 meV per Gd below parallel spins."]}}